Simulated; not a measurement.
{"film": "amorphous Si₂N₂O", "guest": "Pd", "charge": "0", "method": "Plane-wave PAW DFT in our DFT code, at Γ, in fixed periodic cells with one added atom of the guest. Many starts were proposed by a learned potential, and r²SCAN found every structure here, with a cutoff of 330 eV, coarse grids and a held total spin. Energies are single points at those structures, with a free spin and the program's search for lower electronic states, in r²SCAN, r²SCAN+rVV10 and PBEsol at 570 eV, and in HSE06 and DD-PBE0 at 510 eV. (The cutoffs are smooth, and the program's warnings quote their upper ends, 10% higher.) Another method may prefer another site, spin or path than r²SCAN's. DD-PBE0 is PBE0 with 1/ε∞ of exact exchange, here 0.3. A full shell with a wide gap was tested for a magnetic state only in r²SCAN. There is no spin–orbit coupling, and no thermal or zero-point term. A cell's highest filled and lowest empty Kohn–Sham levels are given where they lie at the guest, shifted for its images, which can put them outside the gap.", "cells": "The film is modelled by 6 periodic cells, with no surface, which were chosen from 32 for a low energy, a wide gap and few dangling bonds. First the learned potential PET-MAD-S 1.6 quenched 1 from the melt at a median rate of about 60 K/ps, with springs to keep hot anions from pairing; learned NEP potentials quenched 5 from the melt at a median rate of about 4 K/ps and a chosen density, with springs against gas molecules, and the learned PET-MAD-S 1.6 annealed those. r²SCAN, in an earlier build of our DFT code, then aged each by keeping whichever of over 100 local disturbances lowered it, and r²SCAN+rVV10 relaxed it to zero stress. This record uses 3 of them.", "check_against_measurements": "This film and charge haven't been checked. In the method's main check, which it missed, singly charged ions' barriers in SiO₂ and As₂Se₃ were about a quarter too low. Six looser comparisons were from 56% too low to 31% too high, and four disputed or doubtful measurements were missed by factors of 2 to 9.", "known_errors": "Cells' barriers scatter by a median 21% of their mean. A missed chain leaves a barrier too high, and a missed site too low. Searched twice as hard from another seed, 11 barriers under 2.8 eV moved by a mean of 7% (37% at worst). Higher ones are usually too high: 11 moved by a mean of 12% (39% at worst), mostly downwards. The RPA, at r²SCAN's structures, differed from 113 full shells' barriers by a mean of 4%, and VASP's r²SCAN from 14 barriers by 1%. In cells four times as large, 9 barriers at charge +1 moved by a mean of 1.4%, and 3 other saddles weren't found again. Real films have rarer and deeper traps, and other defects, than a few small cells do.", "film_alone": {"atoms_in_a_cell": {"N": 44, "O": 22, "Si": 44}, "density_g_per_cm3": 2.84, "r²SCAN_permittivity_at_Γ_as_a_median_of_three_cells": {"static": 6.3, "optical": 3.3}, "gap_at_Γ_eV": {"r²SCAN": 3.74, "r²SCAN+rVV10": 3.68, "PBEsol": 3.19, "HSE06": 4.68, "DD-PBE0": 5.89}, "flaws_summed_over_these_cells": {"O with 3 bonds": 1, "Si with 5 bonds": 1, "N with 4 bonds": 1, "N with 2 bonds": 1}}, "definitions": "A cell's barrier is the highest top on the lowest chain of hops found that takes the guest from its lowest site to a site at least 10 Å away, and counts from the lowest site. The search, in r²SCAN, pulled the guest from the low sites in many directions, ran elastic bands between some of them, converged the saddles that mattered, and relaxed to both sides of each. The other methods were run only at the first site and r²SCAN's one or two highest tops, so they can miss their own highest. It's that atom's own barrier, with no field and no other defect. The charge is the whole cell's, and the barrier has no correction for its images. The film's strain energy is that of its atoms as they stand, with the guest taken away, over the untouched film. Its lasting change compares the last site with the first, each emptied and relaxed. Two of the film's atoms count as bonded up to 0.33 Å over their covalent radii's sum, unless both are Si, Ge, B or P and they share two or more N, O or C neighbours. A bond is listed as broken or made only if their distance also changes by over 0.5 Å, and a metal's contacts with metals, Si or Ge aren't listed.", "this_charge's_mean_energy_over_the_stablest_at_mid-gap_eV": {"r²SCAN": 0.0, "HSE06": 0.0}, "mean_barrier_eV": {"r²SCAN": 2.21, "r²SCAN+rVV10": 2.21, "PBEsol": 2.11, "HSE06": 2.09, "DD-PBE0": 2.08}, "methods_spread_percent_of_r²SCAN's": 6, "methods_agree_on_the_cells'_order": false, "rates": {"about": "log₁₀ of the rate a second of such a move, from each method's mean barrier, with an assumed prefactor of 10¹³ a second, no field, and the film and the charge unchanged. An error of 0.2 eV is 1.5 powers of ten at 400 °C.", "100 °C": {"r²SCAN": -16.8, "r²SCAN+rVV10": -16.8, "PBEsol": -15.5, "HSE06": -15.2, "DD-PBE0": -15.1, "r²SCAN's_slowest_and_fastest_cells": [-22.5, -8.1]}, "400 °C": {"r²SCAN": -3.5, "r²SCAN+rVV10": -3.5, "PBEsol": -2.8, "HSE06": -2.6, "DD-PBE0": -2.6, "r²SCAN's_slowest_and_fastest_cells": [-6.7, 1.3]}}, "by_cell": {"cell 1": {"search": "92 pulls and 16 bands met 37 sites and 14 converged saddles, in 4,576 force calls, until nothing was left to try.", "barrier_eV": {"r²SCAN": 2.44, "r²SCAN+rVV10": 2.45, "PBEsol": 2.5, "HSE06": 2.33, "DD-PBE0": 2.32}, "r²SCAN": {"lowest_site": {"film's_bonds_changed": "none", "neighbours_Å": "N 2.14, N 2.17, Si 2.25, Si 2.48", "guest's_Bader_charge_e": -0.18, "cell's_moment_μB": 0, "highest_filled_level": {"over_the_film's_valence_edge_eV": 0.35, "share_on_the_guest": 0.48}, "film's_strain_energy_eV": 0.79, "atoms_within_3.6_Å_of_the_guest_xyz": "N -1.51 -1.20 -0.93; N 1.72 1.30 -0.27; Si 0.86 0.76 -1.93; Si -2.41 0.35 -0.43; O -0.37 0.05 2.62; N -2.10 1.61 0.88; N 2.16 -0.38 1.84; Si -0.60 -1.56 -2.46; Si 1.14 0.60 2.80; N -0.26 -0.02 -3.07; Si 3.01 0.54 0.60; Si 1.13 2.94 -0.57; N 0.41 2.43 -2.06; Si -1.83 -2.75 -0.20; N 0.89 -2.36 -2.16; O -0.53 -3.20 0.68; O 2.26 0.08 -2.56"}, "highest_top": {"distance_from_the_lowest_site_Å": 4.3, "film's_bonds_changed_since_then": "none", "neighbours_Å": "O 2.18, N 2.19, Si 2.37, O 2.48", "guest's_Bader_charge_e": 0.01, "cell's_moment_μB": 0, "highest_filled_level": {"over_the_film's_valence_edge_eV": 1.13, "share_on_the_guest": 0.73}, "film's_strain_energy_eV": 0.87, "atoms_within_3.6_Å_of_the_guest_xyz": "O -1.69 -0.07 1.37; N 1.46 -1.49 -0.67; Si 1.93 -0.97 0.97; O 0.14 0.18 -2.47; Si -0.66 -0.76 2.51; N 1.05 -0.39 2.48; Si 1.44 -0.79 -2.20; Si -2.68 -0.90 0.31; N -2.64 -0.23 -1.37; Si -1.37 -0.43 -2.71; N 3.12 0.21 0.48; N -2.27 -2.56 -0.03; N -1.16 -2.12 -2.63"}, "hops": [{"top_eV": 2.44, "neighbours_at_the_top_Å": "O 2.18, N 2.19, Si 2.37, O 2.48", "next_site_eV": 1.47, "neighbours_there_Å": "O 2.25, Si 2.33, N 2.63, Si 2.85", "guest_moves_Å": 6.9, "film's_largest_move_Å": 0.3, "lesser_sites_passed": 4}, {"top_eV": 2.25, "neighbours_at_the_top_Å": "O 2.26, O 2.36, Si 2.43, O 2.60", "next_site_eV": 1.36, "neighbours_there_Å": "N 2.17, Si 2.30", "guest_moves_Å": 4.7, "film's_largest_move_Å": 0.6}, {"top_eV": 2.04, "neighbours_at_the_top_Å": "N 2.30, Si 2.35, O 2.44, O 2.45, N 2.46, Si 2.54, O 2.54, Si 2.56", "next_site_eV": 1.36, "neighbours_there_Å": "N 2.09, O 2.20, Si 2.31", "guest_moves_Å": 3.7, "film's_largest_move_Å": 0.6}, {"top_eV": 1.88, "neighbours_at_the_top_Å": "N 2.20, O 2.30, O 2.63", "next_site_eV": 0.36, "neighbours_there_Å": "N 2.10, N 2.11, Si 2.22, O 2.64", "guest_moves_Å": 3.0, "film's_largest_move_Å": 0.8, "lesser_sites_passed": 1}, {"top_eV": 2.02, "neighbours_at_the_top_Å": "N 2.20, Si 2.27, O 2.32, O 2.34, Si 2.58", "next_site_eV": 1.63, "neighbours_there_Å": "N 2.20, O 2.34, Si 2.44, O 2.64", "guest_moves_Å": 3.6, "film's_largest_move_Å": 0.5, "lesser_sites_passed": 1}, {"top_eV": 1.89, "neighbours_at_the_top_Å": "O 2.22, O 2.47", "next_site_eV": 1.86, "neighbours_there_Å": "O 2.29, O 2.31", "guest_moves_Å": 1.3, "film's_largest_move_Å": 0.1}], "film's_bonds_changed_at_the_end": "none", "lasting_change_in_the_film_eV": 0.0}}, "cell 2": {"search": "62 pulls and 11 bands met 28 sites and 8 converged saddles, in 2,358 force calls, until nothing was left to try.", "barrier_eV": {"r²SCAN": 1.56, "r²SCAN+rVV10": 1.55, "PBEsol": 1.45, "HSE06": 1.53, "DD-PBE0": 1.55}, "r²SCAN": {"lowest_site": {"film's_bonds_changed": {"broken": {"Si–N": 1}}, "neighbours_Å": "N 2.12, Si 2.20, N 2.34, O 2.56", "guest's_Bader_charge_e": -0.17, "cell's_moment_μB": 0, "highest_filled_level": {"over_the_film's_valence_edge_eV": 0.64, "share_on_the_guest": 0.69}, "lowest_empty_level": {"over_the_film's_valence_edge_eV": 3.48, "share_on_the_guest": 0.29}, "film's_strain_energy_eV": 1.57, "atoms_within_3.6_Å_of_the_guest_xyz": "N 1.21 -1.47 0.95; Si 1.96 0.28 -0.96; N -1.21 0.88 -1.80; O -1.49 1.02 1.82; O -0.91 -2.02 -1.52; Si 0.07 -2.23 1.88; Si -1.67 -0.80 -2.28; N 2.43 1.74 -0.08; N 1.50 0.56 -2.64; O 0.37 2.93 0.92; O -1.27 -1.44 2.45; Si 0.11 1.63 -2.74; Si -0.88 2.55 1.85; Si 1.33 3.08 -0.38; N 3.17 -0.93 -0.74; Si 2.66 -2.15 0.38; Si -2.97 1.15 -1.51; Si -1.90 -0.07 2.99; Si -1.57 -3.16 -0.58"}, "highest_top": {"distance_from_the_lowest_site_Å": 1.9, "film's_bonds_changed_since_then": {"made": {"Si–N": 1}}, "neighbours_Å": "N 2.19, Si 2.30, O 2.35, O 2.61", "guest's_Bader_charge_e": -0.05, "cell's_moment_μB": 0, "highest_filled_level": {"over_the_film's_valence_edge_eV": 0.75, "share_on_the_guest": 0.71}, "film's_strain_energy_eV": 0.76, "atoms_within_3.6_Å_of_the_guest_xyz": "N 0.67 -1.66 -1.27; Si -0.57 -2.23 0.02; O -2.20 0.83 0.13; O 2.54 -0.26 0.51; N 1.63 1.28 -1.74; Si 1.26 -0.32 -2.47; O -2.09 -1.73 0.67; Si -1.53 2.34 0.11; O -0.34 2.70 -0.92; Si -2.59 -0.32 1.27; Si 2.68 1.17 -0.32; N -1.64 0.14 2.56; N -1.08 2.66 1.75; N 0.34 -3.09 1.38; Si 0.70 2.74 -2.17"}, "hops": [{"top_eV": 1.56, "neighbours_at_the_top_Å": "N 2.19, Si 2.30, O 2.35, O 2.61", "next_site_eV": 0.77, "neighbours_there_Å": "O 2.22, N 2.25, Si 2.64, Si 2.65", "guest_moves_Å": 3.4, "film's_largest_move_Å": 0.5}, {"top_eV": 1.5, "neighbours_at_the_top_Å": "N 2.22, O 2.42, O 2.57, Si 2.66", "next_site_eV": 0.82, "neighbours_there_Å": "N 2.08, O 2.13, Si 2.34", "guest_moves_Å": 2.7, "film's_largest_move_Å": 0.2}, {"top_eV": 0.98, "neighbours_at_the_top_Å": "Si 2.23, O 2.31, N 2.40, N 2.40", "next_site_eV": 0.75, "neighbours_there_Å": "N 2.03, O 2.14, Si 2.31", "guest_moves_Å": 1.4, "film's_largest_move_Å": 0.1}, {"top_eV": 1.17, "neighbours_at_the_top_Å": "N 2.42, N 2.64, Si 2.81, Si 2.83, Si 2.84", "next_site_eV": 0.52, "neighbours_there_Å": "N 2.09, Si 2.30, O 2.39", "guest_moves_Å": 2.9, "film's_largest_move_Å": 0.3, "lesser_sites_passed": 1}, {"top_eV": 1.53, "neighbours_at_the_top_Å": "Si 2.34, N 2.36, O 2.41, N 2.65, Si 2.92", "next_site_eV": 1.25, "neighbours_there_Å": "N 2.08, Si 2.28, O 2.32, N 2.60", "guest_moves_Å": 3.3, "film's_largest_move_Å": 0.3}], "film's_bonds_changed_at_the_end": {"made": {"Si–N": 1}}, "lasting_change_in_the_film_eV": 0.0}}, "cell 3": {"search": "205 pulls and 12 bands met 60 sites and 14 converged saddles, in 6,115 force calls, of which the last 3,962 gained little or nothing.", "barrier_eV": {"r²SCAN": 2.63, "r²SCAN+rVV10": 2.64, "PBEsol": 2.38, "HSE06": 2.42, "DD-PBE0": 2.38}, "r²SCAN": {"lowest_site": {"film's_bonds_changed": {"broken": {"Si–O": 1}, "made": {"Si–O": 1}}, "neighbours_Å": "N 2.10, Si 2.32, N 2.37, N 2.54, Si 2.58", "guest's_Bader_charge_e": -0.11, "cell's_moment_μB": 0, "highest_filled_level": {"over_the_film's_valence_edge_eV": -0.28, "share_on_the_guest": 0.33}, "lowest_empty_level": {"over_the_film's_valence_edge_eV": 1.79, "share_on_the_guest": 0.42}, "film's_strain_energy_eV": 2.42, "atoms_within_3.6_Å_of_the_guest_xyz": "N -2.08 -0.30 0.09; Si 0.00 -1.81 -1.46; N 0.09 1.19 2.04; N 1.04 2.28 -0.40; Si -0.64 2.23 -1.13; N 0.60 -2.71 -0.14; Si -2.30 -0.32 -1.56; N -1.53 1.11 -2.14; Si 0.93 2.52 1.36; Si 0.55 -2.57 1.59; O -1.59 2.65 0.13; O -0.89 -2.06 2.14; Si 0.70 0.00 3.14; N -1.62 -1.82 -2.13; N 1.52 -1.46 2.57; Si -3.20 0.10 1.26; O 0.91 -2.08 -2.78"}, "highest_top": {"distance_from_the_lowest_site_Å": 6.7, "film's_bonds_changed_since_then": {"made": {"Si–O": 1}}, "neighbours_Å": "N 2.18, O 2.25, N 2.31, Si 2.31, Si 2.52, N 2.61", "guest's_Bader_charge_e": -0.12, "cell's_moment_μB": 0, "highest_filled_level": {"over_the_film's_valence_edge_eV": 0.06, "share_on_the_guest": 0.43}, "film's_strain_energy_eV": 1.15, "atoms_within_3.6_Å_of_the_guest_xyz": "N -0.40 1.25 1.74; O -0.48 0.20 -2.19; N -0.78 -2.16 -0.23; Si 1.02 0.17 2.07; Si -0.58 -1.47 -1.96; N 1.45 -1.48 1.59; Si 0.08 2.55 0.63; Si 0.60 1.50 -2.15; N 1.27 2.33 -0.69; Si 0.74 -2.73 0.55; N -2.79 -0.13 0.94; Si -2.28 -1.82 0.73; Si -2.05 0.95 2.13; O 2.20 1.32 1.79; N -1.27 2.90 -0.34; O 3.28 -0.32 -0.52; N 1.99 0.86 -2.77"}, "hops": [{"top_eV": 1.06, "top_is": "the highest point of a pull or a band, as no saddle converged", "neighbours_at_the_top_Å": "N 2.17", "next_site_eV": 0.23, "neighbours_there_Å": "N 2.16, Si 2.48, N 2.58, N 2.63, Si 2.85", "guest_moves_Å": 0.2, "film's_largest_move_Å": 0.7}, {"top_eV": 0.84, "neighbours_at_the_top_Å": "N 2.17", "next_site_eV": 0.04, "neighbours_there_Å": "N 2.20, N 2.20, Si 2.29", "guest_moves_Å": 2.8, "film's_largest_move_Å": 0.2}, {"top_eV": 1.29, "neighbours_at_the_top_Å": "N 2.22, O 2.32, Si 2.46, N 2.59, N 2.63", "next_site_eV": 0.71, "neighbours_there_Å": "N 2.14, Si 2.35, O 2.41, O 2.56", "guest_moves_Å": 5.3, "film's_largest_move_Å": 0.3, "lesser_sites_passed": 2}, {"top_eV": 2.63, "neighbours_at_the_top_Å": "N 2.18, O 2.25, N 2.31, Si 2.31, Si 2.52, N 2.61", "next_site_eV": 2.42, "neighbours_there_Å": "N 2.06, N 2.15, Si 2.32, O 2.33, Si 2.36, N 2.50", "guest_moves_Å": 5.1, "film's_largest_move_Å": 0.4, "lesser_sites_passed": 2}, {"top_eV": 2.61, "neighbours_at_the_top_Å": "N 2.22, O 2.22, Si 2.23, N 2.26, N 2.29, Si 2.51", "next_site_eV": 0.76, "neighbours_there_Å": "N 2.25, N 2.38, Si 2.41", "guest_moves_Å": 3.4, "film's_largest_move_Å": 0.4}, {"top_eV": 1.87, "neighbours_at_the_top_Å": "N 2.24, N 2.38, O 2.51, Si 2.58, O 2.59, N 2.65, Si 2.94", "next_site_eV": 1.65, "neighbours_there_Å": "Si 2.26, N 2.34, O 2.51, N 2.52, O 2.54, Si 2.58, O 2.61", "guest_moves_Å": 3.1, "film's_largest_move_Å": 1.3}], "film's_bonds_changed_at_the_end": {"broken": {"Si–O": 1}, "made": {"Si–O": 1}}, "lasting_change_in_the_film_eV": 0.0}}}, "doubts": ["Some of these results are doubtful; see the notes after them."], "notes_on_the_results": {"doubts": ["At the lowest site in cell 3, the guest binds to or undoes a flaw of the cell's own (N with 2 bonds), which may hold some of the charge, and may be rarer in a real film."]}, "run_times": ["further relaxations at one charge, in r²SCAN at the searches' cutoff, in our DFT code, 3 runs (111 atoms): 74 to 80 s each on one H100.", "a stretch of the search for hops, in r²SCAN at the searches' cutoff, in our DFT code, 3 runs (111 atoms): 308 to 743 s each on one H100.", "single points in r²SCAN, with the search for lower states, in our DFT code, 9 runs (110 to 111 atoms): 128 to 562 s each on 8 vCPUs (AMD EPYC 9755).", "single points in r²SCAN, then r²SCAN+rVV10, then PBEsol, with the search for lower states, in our DFT code, 9 runs (111 atoms): 139 to 189 s each on 8 vCPUs (AMD EPYC 9755).", "single points in HSE06, then DD-PBE0, with the search for lower states, in our DFT code, 9 runs (111 atoms): 30 to 45 s each on one H100.", "relaxations of the film with the guest taken out, in r²SCAN at the searches' cutoff, in our DFT code, 3 runs (110 atoms): 137 to 145 s each on 4 vCPUs (AMD EPYC 9755).", "bands that could complete a lower chain, in r²SCAN at the searches' cutoff, in our DFT code (111 atoms): 24 s on one H100."]}